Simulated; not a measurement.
{"material": "P4/nmm LaOBr(001) on Fm-3m TiN(100)", "what": "A dielectric film's permittivity, and the inverse capacitance of its ideal interface, calculated in r²SCAN+rVV10", "check_against_measurements": "The interface capacitance from this method failed its check against measurements, so it is only an ideal, abrupt interface's and shouldn't be taken for a real device's. On six measured capacitors it did worse than guessing, being about 60 m²/F too low for two of amorphous Al₂O₃, for which sapphire stood in, and from 7 too low to 9 too high for the others. The permittivities were far better than guessing, but also missed the bars that were set beforehand: the static one through a few crystals with soft modes, and the electronic one narrowly.", "cell": {"method": "Both lattices are from r²SCAN+rVV10 in VASP, and the electrode is strained to fit the film. This is the pair's smallest fit, whose faces needn't be those that would grow. The learned potential PET-MAD, with D3's dispersion, relaxed 32 placings and chose the endings and how the two lie. r²SCAN+rVV10 in our DFT code then relaxed the stack to 0.01 eV/Å, within any symmetry that it nearly had, and with the electrode's last 3 Å held where that potential left it. The DFT runs have no spin. It wasn't searched for unstable modes, and nothing tests whether the two would react.", "film": {"bulk_lattice_lengths_A": [4.143, 4.143, 7.401], "atoms": 30, "thickness_between_outer_atoms_A": 35.2, "plane_at_the_interface_before_relaxing": "1 Br"}, "electrode": {"bulk_lattice_lengths_A": [4.233, 4.233, 4.233], "atoms": 20, "thickness_between_outer_atoms_A": 8.6, "plane_at_the_interface_before_relaxing": "2 Ti and 2 N", "strain_in_the_plane": "−2.1% and −2.1%"}, "shortest_distance_across": "2.96 Å, from the electrode's Ti to the film's Br"}, "with_frozen_ions": {"method": "r²SCAN+rVV10, with electrons and then holes drawn in by a charged sheet over the film. The ions are frozen.", "program": "our DFT code", "no_value": "The gate changed the filling of the film's own levels by more than our limit, which is 2% of the added carriers, with both electrons and holes. That says nothing of a real stack's leakage, since this functional's gaps are too narrow and the levels may belong to the film's cut faces."}, "bulk_crystal": {"method": "The dielectric response of the film's bulk crystal in r²SCAN+rVV10, along the film's normal, at 0 K and in a fixed cell", "program": "our DFT code", "known_error": "Against measurements, the electronic value was 5% too high on average (41 crystals). The static one was a median of 5% off (43), but up to 60% too high where a mode is soft, and over three times too high in rutile.", "pressure_at_this_lattice_GPa": 0.1, "static_permittivity": 11.1, "electronic_permittivity": 4.27}, "structure": {"about": "As relaxed above. The first 30 atoms are the film's.", "cell_in_the_plane_A": [[4.143, 0.0], [0.0, 4.143]], "symbols": "Br La O O La Br Br La O O La Br Br La O O La Br Br La O O La Br Br La O O La Br Ti N Ti N Ti N Ti N Ti N Ti N Ti N Ti N Ti N Ti N", "positions_A": "2.07 0.00 52.65; 0.00 2.07 51.07; 0.00 0.00 49.88; 2.07 2.07 49.88; 2.07 0.00 48.68; 0.00 2.07 47.19; 2.07 0.00 45.15; 0.00 2.07 43.66; 0.00 0.00 42.46; 2.07 2.07 42.46; 2.07 0.00 41.27; 0.00 2.07 39.77; 2.07 0.00 37.74; 0.00 2.07 36.25; 0.00 0.00 35.05; 2.07 2.07 35.05; 2.07 0.00 33.86; 0.00 2.07 32.36; 2.07 0.00 30.33; 0.00 2.07 28.85; 0.00 0.00 27.64; 2.07 2.07 27.64; 2.07 0.00 26.45; 0.00 2.07 24.95; 2.07 0.00 22.92; 0.00 2.07 21.45; 0.00 0.00 20.24; 2.07 2.07 20.24; 2.07 0.00 19.06; 0.00 2.07 17.49; 2.07 0.00 6.21; 2.07 2.07 6.00; 2.07 2.07 8.22; 2.07 0.00 8.22; 2.07 0.00 10.33; 2.07 2.07 10.34; 2.07 2.07 12.47; 2.07 0.00 12.47; 2.07 0.00 14.47; 2.07 2.07 14.65; 0.00 2.07 6.21; 0.00 0.00 6.00; 0.00 0.00 8.22; 0.00 2.07 8.22; 0.00 2.07 10.34; 0.00 0.00 10.34; 0.00 0.00 12.47; 0.00 2.07 12.47; 0.00 2.07 14.53; 0.00 0.00 14.65"}, "run_times": ["structure search with the learned potential PET-MAD and D3 (50 atoms): 95 s on 16 vCPUs (AMD EPYC).", "r²SCAN+rVV10 relaxation of the stack in our DFT code (50 atoms): 123 s on 16 vCPUs (AMD EPYC).", "r²SCAN+rVV10 gating of the stack with frozen ions in our DFT code, 2 runs (50 atoms): 130 to 133 s each on 16 vCPUs (AMD EPYC).", "r²SCAN+rVV10 dielectric response of the bulk crystal in our DFT code (6 atoms): 66 s on 16 vCPUs (Intel Xeon)."]}